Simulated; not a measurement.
{"formula": "ZrO2", "space_group": "Pbca", "property": "surface energy and band edges", "of": {"face": "(0 0 1)", "termination": "O, with O at 0.60 Å and Zr at 1.08 Å beneath it as cut"}, "method": {"name": "r²SCAN on a slab, with HSE06 for the band edges that are marked so", "program": "dft", "known_error": "In our tests on ten faces, ionisation energies were on average 0.4 eV off in HSE06 and 0.8 in r²SCAN, and up to 1.1 and 1.7 too low (MgO), and seven faces' affinities 0.3 and 0.4 eV off on average, and up to 0.9 and 1.2; the surface energy is untested."}, "notes": ["The band edges are the crystal's own, and leave out the face's states in the gap.", "The cut parts a slightly buckled plane of atoms, and a face that ends in the whole plane can have very different values.", "The cut breaks 23.3 Zr–O (2.13 to 2.23 Å) bonds per nm², for the two new faces together.", "The slab is bare and stoichiometric. A learned potential (PET-OMat) chose its cut and starting positions, from which r²SCAN relaxed it, with its middle held. A reconstruction may have been missed.", "The remaining notes are on the crystal's structure and ground state.", "The gap in r²SCAN is typically 20 to 30% too narrow, by our tests."], "caution": "Some of these results are doubtful; see the notes after them.", "structure": {"cell": {"a": 5.099, "b": 10.092, "c": 5.27}, "sites": [["Zr", "8c", 0.247, 0.1156, 0.0342], ["O", "8c", 0.0021, 0.0222, 0.7388], ["O", "8c", 0.1277, 0.7104, 0.3742]], "relaxed_in": "r²SCAN", "starting_structure": "a calculated one from the Materials Project", "slab": {"atoms": 72, "thickness_A": 15.8, "surface_cell": {"a": 5.1, "b": 10.09, "gamma": 90.0}}}, "values": {"surface_energy_J_per_m2": 1.77, "ionisation_energy_eV": 8.1, "electron_affinity_eV": 3.82, "ionisation_energy_hse06_eV": 8.88, "electron_affinity_hse06_eV": 3.5, "gap_at_face_eV": 3.78, "filled_surface_states_above_valence_top_eV": 0.5, "tensile_surface_stress_averaged_over_directions_N_per_m": 0.1, "outer_atoms_move_out_from_slab_middle_A": {"O": -0.19}}, "measured": ["Measured on ZrO2 (phase not stated): electron affinity 2.5 eV.", "Measured on ZrO2 (phase not stated): electron affinity 2.07 eV.", "Measured on ZrO2 (monoclinic, P21/c): mean surface energy 2.9 J/m² (surface enthalpy, hydrated surface, averaged over facets, calorimetry on nanoparticles)."], "ground_state": {"method": "r²SCAN", "program": "dft", "energy_above_hull_meV_per_atom": 13, "magnetic_order": "none"}, "notes_on_the_results": {"notes": ["The surface stress isn't converged with thickness: a thinner slab gives 1.1 N/m.", "The remaining notes are on the crystal's structure and ground state.", "The crystal lies 13 meV per atom above another structure of this formula, a measured one (COD 2300296) in space group P2_1/c."]}, "run_times": {"this_property": ["The learned potential PET-OMat, first guess at the structure, which DFT may not use (24 atoms): 10 s on 4 vCPUs (AMD EPYC).", "The learned potential PET-OMat, screening and relaxations of candidate slabs, 4 runs: from 94 s (at most 128 atoms, 1 face) to 7.4 min (at most 128 atoms, 12 faces) on 16 vCPUs (AMD EPYC), summing to 16 min.", "r²SCAN relaxation in a fixed cell, 6 runs (cell with vacuum): from 22 s (48 atoms, 8 k-points, 5 steps) to 71 s (144 atoms, 6 k-points, 5 steps) on 16 vCPUs (AMD EPYC), summing to 4.5 min.", "r²SCAN single point, 5 runs (cell with vacuum): from 17 s (96 atoms, 2 k-points) to 59 s (144 atoms, 6 k-points) on 16 vCPUs (AMD EPYC), summing to 2.6 min.", "r²SCAN single point, 7 runs: from 13 s (24 atoms, 54 k-points) to 50 s (48 atoms, 16 k-points, cell with vacuum) on 4 vCPUs (AMD EPYC), summing to 3.1 min.", "r²SCAN single point with band energies, 3 runs (cell with vacuum): from 73 s (72 atoms, 8 k-points, bands at 18 k-points) to 1.7 min (144 atoms, 6 k-points, bands at 17 k-points) on 16 vCPUs (AMD EPYC), summing to 4.2 min.", "r²SCAN single point with band energies, 2 runs (24 atoms, bands at 1 k-point): 8 s (18 k-points) and 8 s (24 k-points) on 4 vCPUs (AMD EPYC).", "HSE06 single point with band energies (24 atoms, 18 k-points, bands at 3 k-points): 28 s on 16 vCPUs (Intel Xeon).", "HSE06 single point, 3 runs (cell with vacuum): from 3.5 min (48 atoms, 9 k-points) to 25 min (96 atoms, 2 k-points) on 16 vCPUs (AMD EPYC), summing to 37 min.", "Together these used 18 vCPU-hours.", "These runs were for 3 cuts of its faces together."]}}